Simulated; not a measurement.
{"formula": "Li2UV2Se6", "space_group": "C2/m", "property": "band gap", "method": {"name": "HSE06, without phonons or spin–orbit coupling", "program": "dft", "known_error": "We have no test on such magnets, and in our tests on four magnetic dioxides of actinides HSE06 missed the measured gap by 0.3 eV on average."}, "notes": ["The least direct gap is taken within one spin.", "HSE06 can open a false gap in a magnetic chalcogenide, pnictide or intermetallic compound of V, Cr, Fe, Co or Ni that is really a metal, or make a real gap far too wide: in one of our tests three times the measured one.", "HSE06 with spin–orbit coupling isn't set up here for magnets.", "Spin–orbit coupling, which is left out, splits a partly filled f shell, and may change this gap markedly.", "Coordinates of k are in the reciprocal axes of the conventional cell.", "The remaining notes are on the crystal's structure and ground state.", "A partly filled 5f shell has several states in r²SCAN, and a calculation can end in one that is up to 0.1 eV per atom above the lowest, with another gap and another ranking of the magnetic orders.", "The ground state's moments on uranium are the spins alone, without the orbital moments that spin–orbit coupling brings. The real moments on uranium, and their order, may be quite different, or they may vanish.", "Without a U, r²SCAN can turn an insulating sulfide or selenide with moments into a metal, as r²SCAN did GaV₄S₈ in our tests, though most such metals had no gap in HSE06 either.", "r²SCAN can give a metal moments that are too large, or that the real one lacks, and can choose the wrong order."], "caution": "Some of these results are doubtful; see the notes after them.", "structure": {"cell": {"a": 6.48, "b": 11.407, "c": 6.847, "beta": 108.67}, "sites": [["Li", "4g", 0, 0.1602, 0], ["U", "2c", 0, 0, 0.5], ["V", "4h", 0, 0.3279, 0.5], ["Se", "4i", 0.2764, 0, 0.268], ["Se", "8j", 0.2551, 0.1765, 0.738]], "relaxed_in": "r²SCAN", "starting_structure": "a calculated one from the Alexandria database"}, "values": {"band_gap_eV": 1.45, "gap_type": "indirect", "valence_top_at": "Γ", "conduction_bottom_at": "zone-boundary point k = (0.5, 0.5, −0.5)", "least_direct_gap_eV": 1.52, "least_direct_gap_at": "zone-boundary point k = (0.5, 0.5, 0)"}, "ground_state": {"method": "r²SCAN", "program": "dft", "energy_above_hull_meV_per_atom": 0, "band_gap_eV": 0.0, "band_gap_with_spin_orbit_eV": 0.0, "magnetic_order": "ferromagnetic", "kind_of_order_is_decided_in_this_method": false}, "notes_on_the_results": {"notes": ["Both edges belong to the majority spin.", "HSE06's state is the lower of two that were found with the d or f orbitals filled differently, by 6 meV per atom.", "The structure was relaxed as a metal's, since r²SCAN leaves it no gap.", "The remaining notes are on the crystal's structure and ground state.", "The search of magnetic orders also led to another form, with space group P-1 and 21.75 Å³ per atom, which is 10 meV per atom lower, and which the energy above the hull doesn't count.", "The magnetic order is undecided, since the lowest states are too close to rank with confidence.", "The gap depends on the order: in r²SCAN and on the same k-points, another state, with opposed spins and no net moment, has a gap of 0.54 eV.", "The ground state's Fermi level lies about 0.3 eV below a gap of about 0.5 eV, with 1 hole between them for every 11 atoms. r²SCAN puts the filled 5f levels of uranium too high and the empty ones too low, which can close a gap, and then makes its magnetic order unreliable.", "Spin–orbit coupling takes the ground state's density of states at the Fermi level from 0.23 to 0.00 per eV per atom."]}, "run_times": {"this_property": ["HSE06 single point with band energies, 2 runs (11 atoms, 80 k-points, bands at 11 k-points, spin-polarised): 12 to 20 min each on 16 vCPUs.", "PBEsol+U single point, 4 runs (11 atoms, 18 k-points, spin-polarised): 24 s to 5.0 min each on 4 vCPUs (Intel Xeon), summing to 11 min.", "PBEsol+U search for the lowest filling of the orbitals (11 atoms, 18 k-points, spin-polarised, light settings): 2.2 min on 4 vCPUs (Intel Xeon).", "Together these used 9.5 vCPU-hours."]}}